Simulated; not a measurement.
{"formula": "SnGe2F6", "space_group": "C2/c", "property": "large polarons", "method": {"name": "r²SCAN+rVV10, by Fröhlich's model and Feynman's solution of it, from the band masses, the Born charges and the vibrations at Γ, with the response to a field in r²SCAN", "program": "dft", "known_error": "In our tests on six simple semiconductors and halides, the electrons' coupling lay within 20% of the value that follows from measurements in five (listed by Devreese, arXiv:cond-mat/0004497) and was half of it in CuCl (whose measured phonon we took from memory), and holes, edges of d or f bands and compounds of Pb, Bi or Po weren't tested."}, "notes": ["Spin–orbit coupling is left out. Where an edge is made of the levels of Sn, other than s levels, it can change that carrier's mass severalfold, and the other values change with the mass.", "Masses are in electron masses, at the polar phonons' energy from each band edge, and α is the Fröhlich coupling. The model leaves out short-range forces, which can trap a carrier whatever its α.", "Here k is in the reciprocal vectors of the cell that is given.", "The remaining notes are on the crystal's structure and ground state.", "The gap of a halide in r²SCAN+rVV10 is typically 25 to 35% too narrow, by our tests."], "caution": "Some of these results are doubtful; see the notes after them.", "structure": {"cell": {"a": 10.652, "b": 9.67, "c": 7.577, "beta": 132.75}, "sites": [["Sn", "4e", 0, 0.1089, 0.25], ["Ge", "8f", 0.1555, 0.3749, 0.0901], ["F", "8f", 0.1058, 0.0701, 0.7139], ["F", "8f", 0.2062, 0.4032, 0.3788], ["F", "8f", 0.2293, 0.1965, 0.183]], "relaxed_in": "r²SCAN+rVV10", "starting_structure": "a calculated one from the Alexandria database"}, "values": {"electron_frohlich_coupling": 5.67, "electron_polaron_binding_meV": null, "electron_polaron_mass_m_e": null, "hole_frohlich_coupling": 7.69, "hole_polaron_binding_meV": null, "hole_polaron_mass_m_e": null, "mean_longitudinal_polar_phonon_meV": 35}, "ground_state": {"method": "r²SCAN+rVV10", "program": "dft", "energy_above_hull_meV_per_atom": 81, "magnetic_order": "none"}, "notes_on_the_results": {"notes": ["ε∞ is 3.09 and ε₀ is 17.0, and 1/ε∞ − 1/ε₀, as a mean over directions, is 0.260. The longitudinal polar modes that screen most lie between 15 and 70 meV. One mean stands for them only roughly.", "Electrons, at a point near k = (0.12, 0, −0.54): the conductivity mass is 1.1, and α uses ⟨√m⟩² = 1.1. Summed over the polar modes, α is 5.67, and with a mean phonon of 36 meV the length √(ħ/2mω) is 9.8 Å. The polaron is bound by 223 meV, and its mass is 6.4. The polaron's binding and mass count as no value, since so strongly coupled a carrier may well trap itself and hop, which a large polaron's model doesn't describe.", "Holes, at a point near k = (0.42, 0, 0.08): the conductivity mass is 1.8, and α uses ⟨√m⟩² = 2.1. Summed over the polar modes, α is 7.69, and with a mean phonon of 35 meV the length √(ħ/2mω) is 7.2 Å. The polaron is bound by 326 meV, and its mass is 130. With the band's anisotropy, the coupling is taken to add to the polaron's mass as α = 9.20 would in a round band. By direction and band, the masses run from about 0.96 to 7.0 or more, so one mass stands for them only roughly. The polaron's binding and mass count as no value, since so strongly coupled a carrier may well trap itself and hop, which a large polaron's model doesn't describe.", "The lowest vibration at Γ, at 8 cm⁻¹, is too near zero to tell whether the crystal would distort.", "The remaining notes are on the crystal's structure and ground state.", "Started from a learned potential's guess instead, DFT relaxes the crystal into another form, with space group C2/c and 17.38 Å³ per atom, which is 10 meV per atom lower, and which the energy above the hull doesn't count."]}, "run_times": {"this_property": ["r²SCAN+rVV10 finite-difference Γ-point phonons with their ground state (18 atoms, 32 k-points): 83 s on 16 vCPUs (AMD EPYC).", "r²SCAN DFPT permittivity and Born charges with their ground state (18 atoms, 32 k-points, further k-points of its own for the field's response): 14 s on 16 vCPUs (AMD EPYC).", "r²SCAN+rVV10 single point with band energies, 2 runs (18 atoms, 32 k-points, bands at 197 k-points): 12 to 20 s each on 16 vCPUs (AMD EPYC).", "r²SCAN+rVV10 single point with band energies, 2 runs (18 atoms, 32 k-points, bands at 1 k-point): 18 to 23 s each on 4 vCPUs (Intel Xeon).", "Together these used 37 vCPU-minutes."]}}